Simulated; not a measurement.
{"formula": "Ca2MnCu3As4", "space_group": "P-4m2", "property": "magnetic ground state among collinear orders", "method": {"name": "r²SCAN", "program": "dft", "known_error": "On metals of V to Ni other than oxides and halides in our tests, it told rightly whether a magnet has a net moment or is an antiferromagnet in 82 of 96, made strong magnets' net moments 14% too large on average, and gave moments to 13 of 22 that have no magnetic order. Its competing phases and elements may have used any of our builds. Put on one zero, their energies agreed within 0.13 meV per atom in nine of ten, but about one magnetic run in fifty ended in another state."}, "notes": ["The moments are spins alone, and a site's is that within a sphere whose radius is about 0.4 of its atom's shortest bond.", "Plain r²SCAN's moments in the antiferromagnetic metals that we tested were about right where the measured ones are large, but 1 to 2 μB too high where those are about 2 μB or less. Plain r²SCAN also gives moments, small or large, to many metals that have no magnetic order."], "caution": "Some of these results are doubtful; see the notes after them.", "structure": {"cell": {"a": 4.223, "c": 10.173}, "sites": [["Ca", "2g", 0, 0.5, 0.2604], ["Mn", "1a", 0, 0, 0], ["Cu", "1b", 0.5, 0.5, 0], ["Cu", "2g", 0, 0.5, 0.6266], ["As", "1c", 0.5, 0.5, 0.5], ["As", "1d", 0, 0, 0.5], ["As", "2g", 0, 0.5, 0.8606]], "relaxed_in": "r²SCAN", "starting_structure": "a calculated one from the Alexandria database"}, "values": {"magnetic_order": "antiferromagnetic", "kind_of_order_is_decided_in_this_method": true, "net_moment_μB_per_formula_unit": 0.0, "site_moments_μB": {"Mn": [3.88, -3.88]}, "list_of_orders": [{"order": "the ground state's order (spins opposed in all of the Mn–Mn pairs at 4.24 Å and all at 10.17 Å)", "energy_meV_per_magnetic_atom": -174}, {"order": "spins opposed in all of the Mn–Mn pairs at 4.24 Å and none at 10.17 Å", "energy_meV_per_magnetic_atom": -163}, {"order": "spins opposed in half of the Mn–Mn pairs at 4.24 Å and all at 10.17 Å", "energy_meV_per_magnetic_atom": -83}, {"order": "spins opposed in half of the Mn–Mn pairs at 4.24 Å and none at 10.17 Å", "energy_meV_per_magnetic_atom": -77}, {"order": "parallel spins", "energy_meV_per_magnetic_atom": 0}]}, "ground_state": {"method": "r²SCAN", "program": "dft", "energy_above_hull_meV_per_atom": 29}, "notes_on_the_results": {"notes": ["By their coarse meshes of k-points, the list's energies can be several meV off.", "Spins are opposed in all of the Mn–Mn pairs at 4.22 Å and in none at 5.97 Å. The spins form alternating (111) layers, 2.9 Å apart.", "This is the lowest state found from six collinear starts. The list's distances and energies, per Mn, are from rougher runs with fewer k-points, on the structure relaxed from parallel spins. With the two compared states relaxed and with the full k-points, this state lies 186 meV per Mn below parallel spins. The list leaves out further states, from −13.6 up."]}}